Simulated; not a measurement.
{"formula": "ZrNiAuAl", "space_group": "P6_3mc", "property": "relaxed structure and formation energy", "method": {"name": "r²SCAN", "program": "our DFT code", "known_error": "On magnetic metals in our tests, it missed measured formation enthalpies by 0.08 eV per atom and volumes by 2% on average. Its competing phases and elements may have used any of our builds. Put on one zero, their energies agreed within 0.13 meV per atom in nine of ten, but about one magnetic run in fifty ended in another state."}, "notes": ["A learned potential took the relaxation's first steps, and DFT finished it. No distortion of lower symmetry was looked for, except any that an order of spins or orbitals brings, so the crystal may be unstable against one.", "The values with spin–orbit coupling rest on a further run, with no atom moved and the spins started along c. All the others leave it out. In our tests on six compounds, our DFT code and VASP differed by 0.01 eV per atom on average in the coupling's effect on the formation energy.", "The hull is built from a list of measured and predicted phases of these elements, in the same method. Most of those were relaxed by a learned potential and then loosely by DFT, which in a few left the potential's cell as it was.", "In our tests the cohesive energies of 22 transition metals missed by 0.4 eV per atom on average, and a compound carries its elements' errors in proportion.", "The states at the Fermi level are averaged over about 0.1 eV.", "The formation energy is relative to ω-Zr (lower in r²SCAN than its usual form), ferromagnetic fcc Ni, fcc Au and fcc Al.", "Our list of phases has no other structure of this formula, so none was compared."], "caution": "Some of these results are doubtful; see the notes after them.", "structure": {"cell": {"a": 4.255, "c": 8.377}, "sites": [["Zr", "2b", "1/3", "2/3", 0], ["Ni", "2b", "1/3", "2/3", 0.3355], ["Au", "2b", "1/3", "2/3", 0.6654], ["Al", "2a", 0, 0, 0.2754]], "relaxed_in": "r²SCAN", "before_relaxation": {"source": "a calculated one from the Open Quantum Materials Database", "space_group": "P6_3mc", "cell": {"a": 4.29, "c": 8.415}, "sites": [["Zr", "2b", "1/3", "2/3", 0], ["Ni", "2b", "1/3", "2/3", 0.3359], ["Au", "2b", "1/3", "2/3", 0.6645], ["Al", "2a", 0, 0, 0.2772]]}}, "values": {"formation_energy_eV_per_atom": -0.635, "energy_above_hull_meV_per_atom": 35, "cohesive_energy_eV_per_atom": 4.97, "band_gap_eV": 0.0, "states_at_fermi_level_per_eV_per_atom": 0.48, "unenhanced_sommerfeld_coefficient_mJ_per_K2_per_mol_of_atoms": 1.13, "density_g_per_cm3": 9.45, "volume_Å3_per_atom": 16.42, "magnetic_order": "ferromagnetic", "kind_of_order_is_decided_in_this_method": false, "net_moment_μB_per_formula_unit": 0.22, "formation_energy_with_spin_orbit_eV_per_atom": -0.663, "band_gap_with_spin_orbit_eV": 0.0, "states_at_fermi_level_with_spin_orbit_per_eV_per_atom": 0.49, "dimensions_of_bonding": 3, "is_polar": true, "nearest_neighbours_Å": {"Ni–Al": 2.51, "Au–Al": 2.62, "Zr–Au": 2.8}, "neighbours": {"Zr": "4 Au (1 at 2.80 and 3 at 2.82 Å), 4 Ni (1 at 2.81 and 3 at 2.82 Å) and 6 Al (3 at 3.09 and 3 at 3.37 Å)", "Ni": "3 Al at 2.51 Å, 4 Au (1 at 2.76 and 3 at 2.84 Å) and 4 Zr (1 at 2.81 and 3 at 2.82 Å)", "Au": "3 Al at 2.62 Å, 4 Ni (1 at 2.76 and 3 at 2.84 Å) and 4 Zr (1 at 2.80 and 3 at 2.82 Å)", "Al": "3 Ni at 2.51 Å, 3 Au at 2.62 Å and 6 Zr (3 at 3.09 and 3 at 3.37 Å)"}, "lowest_mixture_of_other_formulas": [{"formula": "Zr7Au10", "space_group": "Cmce", "share_of_atoms": 0.354, "formation_energy_eV_per_atom": -0.652, "structure_is_by_analogy": true}, {"formula": "NiAl", "space_group": "Pm-3m", "share_of_atoms": 0.292, "formation_energy_eV_per_atom": -0.676, "structure_is_from": "the Materials Project"}, {"formula": "Zr3NiAu2Al3", "space_group": "P-62m", "share_of_atoms": 0.188, "formation_energy_eV_per_atom": -0.721, "structure_is_from": "OQMD"}, {"formula": "Ni2ZrAl", "space_group": "P6_3/mmc", "share_of_atoms": 0.167, "formation_energy_eV_per_atom": -0.639, "structure_is_from": "OQMD"}], "energy_above_that_mixture_meV_per_atom": 35}, "notes_on_the_results": {"notes": ["The magnetic order is undecided, since the lowest states are too close to rank with confidence. DFT often gives a metal weak moments that the real one lacks, so this one's may not be real."]}, "run_times": {"relaxation_and_ground_state": ["The learned potential PET-OMat, first guess at the structure, which DFT may not use (8 atoms): 11 s on 4 vCPUs (AMD EPYC).", "Our DFT code, r²SCAN single point, 8 runs (8 atoms): from 10 s (384 k-points, spin-polarised, light settings) to 50 s (320 k-points, spin-polarised, light settings) on 4 vCPUs, summing to 3.1 min.", "Our DFT code, r²SCAN single point, 3 runs (16 atoms, spin-polarised, light settings): from 10 s (192 k-points) to 1.8 min (160 k-points) on 16 vCPUs, summing to 2.4 min.", "Our DFT code, r²SCAN relaxation (8 atoms, 405 k-points, spin-polarised, 5 steps): 11 s on 16 vCPUs (AMD EPYC).", "Our DFT code, r²SCAN single point with band energies (8 atoms, 864 k-points, bands at 158 k-points, spin-polarised): 18 s on 16 vCPUs (AMD EPYC).", "Our DFT code, r²SCAN single point with density of states (8 atoms, 196 k-points, 1,568-point k-mesh for the density of states, spin-polarised): 11 s on 16 vCPUs (AMD EPYC).", "Our DFT code, r²SCAN+SOC single point with density of states (8 atoms, 196 k-points, 1,568-point k-mesh for the density of states): 17 s on 16 vCPUs (AMD EPYC).", "Together these used 67 vCPU-minutes."]}}